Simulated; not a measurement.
{"formula": "ThPd6Pb", "space_group": "P4/mmm", "property": "orbital make-up of the electronic states", "method": {"name": "r²SCAN, with Löwdin's projections of the states", "program": "our DFT code", "known_error": "In our tests on 61 crystals, our DFT code and VASP agreed within 0.05 eV on a centre and 1 point on a share nine times in ten, but another choice of orbitals often changes a share by 10 to 60% of itself, and typically moves a centre by 0.1 eV, or by 0.3 for an early metal's d and 0.7 for a metal's p."}, "notes": ["Our DFT code projects the states on free atoms' orbitals, made orthogonal by Löwdin's method, and our own script averages over energy, so counts and shares are approximate.", "A shell's centre is the mean energy of the middle 80% of its filled states, over all its element's atoms, and its marks are the means around their 10% and 90% points. Its count includes its share of the bonds, so a formally empty shell has one too.", "Energies are from the Fermi level, and states are counted down to −12 eV, or −17 for Th 6d, Pb 6s and Pb 6p. A shell may have gaps between its marks, so its centre is a mean and needn't be a level. Weight in a distant band can pull a mark far out, and the centre too.", "Densities of states are of both spins, and are converged to about 5%, except beside narrow peaks and in dips. Those at the Fermi level are averaged over about 0.1 eV, so beside a steep edge they take in its tail.", "The rest of the states lies in shells that aren't named, such as most elements' outer s, or in no orbital, as between the atoms. Most metals' empty p shells aren't projected on, so their neighbours' counts and shares take in part of that weight.", "The d shell of Th is wide enough to take in part of the neighbours' states, so its weight in the filled states and at the Fermi level can be too high.", "The f shell of Th is empty in the free atom, so its count is mixed in from other states, and its weight in the filled states and at the Fermi level depends much on the projection.", "These states are calculated without spin–orbit coupling, which would split Pb 6p, Th 5f and Th 6d."], "values": {"filled_shells": {"Th 6d": {"electrons_per_atom": 2.6, "centre_eV": -3.61, "lower_mark_eV": -5.3, "upper_mark_eV": -1.2}, "Th 5f": {"electrons_per_atom": 0.7, "centre_eV": -2.92, "lower_mark_eV": -4.5, "upper_mark_eV": -1.0}, "Pd 4d": {"electrons_per_atom": 9.3, "centre_eV": -3.11, "lower_mark_eV": -4.7, "upper_mark_eV": -1.5}, "Pb 6s": {"electrons_per_atom": 1.6, "centre_eV": -8.95, "lower_mark_eV": -10.4, "upper_mark_eV": -1.9}, "Pb 6p": {"electrons_per_atom": 2.3, "centre_eV": -4.07, "lower_mark_eV": -5.6, "upper_mark_eV": -0.7}}, "states_at_the_fermi_level_per_eV_per_atom": 0.19, "mean_states_per_eV_per_atom_in_ranges_from_the_fermi_level": {"−1.5 to 0 eV": 0.55, "−0.3 to 0 eV": 0.24, "0 to 0.3 eV": 0.18, "0 to 1.5 eV": 0.38}, "shares_at_the_fermi_level_percent": {"Pd 4d": 34, "Pb 6p": 27, "Th 6d": 10, "Th 5f": 4, "Pb 6s": 2, "the rest": 23}, "states_at_the_fermi_level_per_eV_per_atom_of_its_element": {"Th 6d": 0.15, "Th 5f": 0.055, "Pd 4d": 0.088, "Pb 6s": 0.036, "Pb 6p": 0.42}}, "structure": {"cell": {"a": 4.151, "c": 8.207}, "sites": [["Th", "1a", 0, 0, 0], ["Pd", "1c", 0.5, 0.5, 0], ["Pd", "1d", 0.5, 0.5, 0.5], ["Pd", "4i", 0, 0.5, 0.2508], ["Pb", "1b", 0, 0, 0.5]], "relaxed_in": "r²SCAN", "starting_structure": "a calculated one from the Open Quantum Materials Database"}, "ground_state": {"method": "r²SCAN", "program": "our DFT code", "energy_above_hull_meV_per_atom": 0, "magnetic_order": "none"}, "notes_on_the_results": {"notes": ["Within 1.5 eV of the Fermi level the density of states, per eV and atom and averaged over about 0.1 eV, is highest (1.19) at −1.20 eV. Within 1.5 eV of the Fermi level it is lowest (0.17) at +0.25 eV."]}, "run_times": {"this_property": ["Our DFT code, r²SCAN single point with density of states (8 atoms, 405 k-points, 2,048-point k-mesh for the density of states): 16 s on 16 vCPUs (Intel Xeon)."]}}